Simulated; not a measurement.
{"formula": "Y5S4", "space_group": "R-3m", "property": "plasma frequency and Fermi velocity", "method": {"name": "r²SCAN", "program": "The DFT code and BoltzTraP2 26.3.1", "known_error": "In our tests on 28 metals, its plasma frequencies missed the measured ones by 13% in the median and were mostly too high, most of all in the magnets Fe and FeSn, at 1.7 and 2.6 times the measured."}, "notes": ["BoltzTraP2 interpolated the bands from 2041 irreducible k-points. The sums over the Fermi surface are at 300 K, without spin–orbit coupling. The plasma frequency is Drude's, unscreened. All electrons are taken to have one mean free path λ, which isn't calculated. Correlations that make electrons heavier are left out.", "These are the figures of the magnetic order that is given, and can change much with that order."], "caution": "The crystal's structure or ground state is in some doubt; see the notes after the results.", "values": {"plasma_frequency_eV": 3.28, "rms_fermi_velocity_1e5_m_per_s": 4.23, "resistivity_times_mean_free_path_1e-16_ohm_m2": 21.1, "lowest_plasma_frequency_eV": 2.63, "highest_plasma_frequency_eV": 3.56, "resistivity_times_mean_free_path_along_best_axis_1e-16_ohm_m2": 18.7, "resistivity_times_mean_free_path_along_worst_axis_1e-16_ohm_m2": 28.0, "spin_polarisation_of_current_percent": -16}, "structure": {"cell": {"a": 3.855, "c": 47.854}, "sites": [["Y", "3a", 0, 0, 0], ["Y", "6c", 0, 0, 0.1971], ["Y", "6c", 0, 0, 0.4019], ["S", "6c", 0, 0, 0.1018], ["S", "6c", 0, 0, 0.2993]], "relaxed_in": "r²SCAN", "starting_structure": "a calculated one, made by putting other elements into a structure from the Materials Project or the Crystallography Open Database and relaxing it with the learned potential PET-OMat"}, "ground_state": {"method": "r²SCAN", "program": "dft", "energy_above_hull_meV_per_atom": 24, "magnetic_order": "ferromagnetic", "kind_of_order_is_decided_in_this_method": false}, "notes_on_the_results": {"notes": ["The plasma frequency is 3.56 eV in the ab plane and 2.63 along c, with a root mean square of 3.28.", "The resistivity times λ is 18.7 × 10⁻¹⁶ Ω m² in the ab plane and 28.0 along c, with a harmonic mean of 21.1.", "The mean plasma frequency is 2.13 eV for the majority spin and 2.50 eV for the minority spin, which add in squares. In these sums the two spins have 0.28 and 0.25 states per eV and atom, with root-mean-square velocities of 3.78 and 4.68 × 10⁵ m/s. With one relaxation time, the current's spin polarisation is 16%, in favour of the minority spin.", "The remaining notes are on the crystal's structure and ground state.", "The magnetic order is undecided, since a rougher run with opposed spins, which are slight within the atomic spheres, ended near or below parallel spins and wasn't followed up. DFT often gives a metal weak moments that the real one lacks, so this one's may not be real."]}, "run_times": {"this_property": ["r²SCAN single point with band energies, 10 runs (9 atoms, 578 k-points, spin-polarised): from 16 s (bands at 40 k-points) to 52 s (bands at 1,021 k-points) on 16 vCPUs (AMD EPYC), summing to 5.1 min.", "BoltzTraP2, band interpolation and Boltzmann transport, 5 runs (9 atoms, 10 bands): from 6 s (40 irreducible k-points) to 39 s (2,041 irreducible k-points) on 4 vCPUs (AMD EPYC), summing to 70 s.", "Together these used 87 vCPU-minutes."]}}